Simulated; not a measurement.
{"formula": "InAlP2Se8", "space_group": "P222", "property": "large polarons", "method": {"name": "r²SCAN+rVV10, by Fröhlich's model and Feynman's solution of it, from the band masses, the Born charges and the vibrations at Γ, with the response to a field in r²SCAN", "program": "dft", "known_error": "In our tests on six simple semiconductors and halides, the electrons' coupling lay within 20% of the value that follows from measurements in five (listed by Devreese, arXiv:cond-mat/0004497) and was half of it in CuCl (whose measured phonon we took from memory), and holes, edges of d or f bands and compounds of Pb, Bi or Po weren't tested."}, "notes": ["Spin–orbit coupling is left out. Where an edge is made of the levels of In or Se, other than s levels, it can change that carrier's mass severalfold, and the other values change with the mass.", "Masses are in electron masses, at the polar phonons' energy from each band edge, and α is the Fröhlich coupling. The model leaves out short-range forces, which can trap a carrier whatever its α.", "Here k is in the reciprocal vectors of the cell that is given.", "The remaining notes are on the crystal's structure and ground state.", "The gap in r²SCAN+rVV10 is typically 20 to 30% too narrow, by our tests."], "caution": "Some of these results are doubtful; see the notes after them.", "values": {"electron_frohlich_coupling": null, "electron_polaron_binding_meV": null, "electron_polaron_mass_m_e": null, "hole_frohlich_coupling": 1.28, "hole_polaron_binding_meV": 34, "hole_polaron_mass_m_e": 1.6, "mean_longitudinal_polar_phonon_meV": 26}, "structure": {"cell": {"a": 6.009, "b": 6.404, "c": 9.333}, "sites": [["In", "1a", 0, 0, 0], ["Al", "1g", 0, 0.5, 0.5], ["P", "1c", 0, 0.5, 0], ["P", "1h", 0.5, 0.5, 0.5], ["Se", "4u", 0.2202, 0.2906, 0.1293], ["Se", "4u", 0.2709, 0.2908, 0.6208]], "relaxed_in": "r²SCAN+rVV10", "starting_structure": "a calculated one, made by putting other elements into a structure from the Materials Project or the Crystallography Open Database and relaxing it with the learned potential PET-OMat"}, "ground_state": {"method": "r²SCAN+rVV10", "program": "dft", "energy_above_hull_meV_per_atom": 81, "magnetic_order": "none"}, "notes_on_the_results": {"notes": ["ε∞ is 5.07 and ε₀ is 6.65, and 1/ε∞ − 1/ε₀, as a mean over directions, is 0.0462. The longitudinal polar modes that screen most lie between 6 and 53 meV. One mean stands for them only roughly.", "Electrons, at a point near k = (0.33, 0.5, 0): the conductivity mass is 1.8, and α uses ⟨√m⟩² = 1.9. Summed over the polar modes, α is 1.57, and with a mean phonon of 26 meV the length √(ħ/2mω) is 8.8 Å. The polaron is bound by 41.7 meV, and its mass is 2.4. None of these numbers for the electrons counts as a value, since in r²SCAN+rVV10 another valley at Γ, or a flat stretch of the band, lies within 0.05 eV of their edge, and the model leaves that out.", "Holes, at the zone-boundary point k = (0, 0.5, 0): the conductivity mass is 1.2, and α uses ⟨√m⟩² = 1.2. Summed over the polar modes, α is 1.28, and with a mean phonon of 26 meV the length √(ħ/2mω) is 10.8 Å. The polaron is bound by 34.1 meV, and its mass is 1.6.", "In this method a strain lowers the structure's energy, so it is mechanically unstable, and these values are for it undistorted."]}, "run_times": {"this_property": ["r²SCAN+rVV10 finite-difference Γ-point phonons with their ground state (12 atoms, 54 k-points): 8.1 min on 4 vCPUs (Intel Xeon 6975P-C).", "r²SCAN DFPT permittivity and Born charges with their ground state (12 atoms, 54 k-points, further k-points of its own for the field's response): 81 s on 4 vCPUs (Intel Xeon 6975P-C).", "r²SCAN+rVV10 single point with band energies, 2 runs (12 atoms, 24 k-points): 23 s (bands at 56 k-points) and 26 s (bands at 98 k-points) on 16 vCPUs (Intel Xeon).", "r²SCAN+rVV10 single point with band energies, 4 runs (12 atoms, 24 k-points): from 13 s (bands at 4 k-points) to 23 s (bands at 14 k-points) on 4 vCPUs (Intel Xeon), summing to 73 s.", "Together these used 56 vCPU-minutes."]}}